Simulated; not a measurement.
{"formula": "KNa4H5", "space_group": "C2/m", "property": "band gap", "method": {"name": "HSE06, without phonons or spin–orbit coupling, but for the values that name the coupling", "program": "dft", "known_error": "In our tests on crystals other than halides to which it gave 4 to 6 eV, HSE06 missed 14 measured band gaps by 0.4 eV on average, nearly always too narrow, and 28 edges of absorption by as much, either way."}, "notes": ["HSE06's band edges were sought on its k-mesh, at points where the ground state's bands lie at or near their edges, and where its own levels pointed to a narrower gap. So a place that symmetry doesn't fix is usually taken from those bands, and is only rough.", "Coordinates of k are in the reciprocal axes of the conventional cell."], "values": {"band_gap_eV": 4.5, "gap_type": "indirect, but nearly direct", "valence_top_at": "near k = (0.69, 0.48, −0.37)", "conduction_bottom_at": "zone-boundary point k = (0.5, 0.5, −0.5)", "least_direct_gap_eV": 4.52, "least_direct_gap_at": "zone-boundary point k = (0.5, 0.5, −0.5)", "band_gap_with_spin_orbit_eV": 4.5}, "structure": {"cell": {"a": 11.671, "b": 3.496, "c": 8.732, "beta": 119.1}, "sites": [["K", "2a", 0, 0, 0], ["Na", "4i", 0.192, 0, 0.788], ["Na", "4i", 0.3974, 0, 0.5889], ["H", "2c", 0, 0, 0.5], ["H", "4i", 0.2079, 0, 0.3153], ["H", "4i", 0.3925, 0, 0.1213]], "relaxed_in": "r²SCAN", "starting_structure": "a calculated one from the Alexandria database"}, "ground_state": {"method": "r²SCAN", "program": "dft", "energy_above_hull_meV_per_atom": 26, "band_gap_eV": 3.98, "magnetic_order": "none"}, "notes_on_the_results": {"notes": ["At their nearest, the two edges' k-points lie 0.20 Å⁻¹ apart.", "Spin–orbit coupling doesn't change the gap in r²SCAN on this structure, and so is taken not to change HSE06's."]}, "run_times": {"this_property": ["HSE06 single point with band energies (10 atoms, 36 k-points, bands at 4 k-points): 6 s on 16 vCPUs (AMD EPYC).", "r²SCAN+SOC single point with band energies (10 atoms, 81 k-points, with a search for the band edges over many further k-points): 6 s on 16 vCPUs (Intel Xeon).", "Together these used 3.2 vCPU-minutes.", "Of these, the runs added for a study of the band edges with spin–orbit coupling (methods run: r²SCAN+SOC) used 96 vCPU-seconds.", "A calculation may also rest on runs that weren't added for it."]}}